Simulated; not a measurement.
{"material": "amorphous B₀.₈Ga₀.₂O₁.₅ on GaN", "family": "amorphous insulators on GaN and silicon carbide", "design": {"channel": "GaN", "host": "B", "guest": "Ga", "share": 0.2, "nitrogen": 0}, "what": "one cell of amorphous B₀.₈Ga₀.₂O₁.₅", "formula": "Ga10B40O75", "method": "Quenched from the melt with the learned potential PET-MAD, which also gave the vibrations, and relaxed with its cell in r²SCAN (our DFT code). The gap with vibrations is from one snapshot, so its difference from the gap at rest is noisy. A gap is at Γ. It passes over one filled level for every 20 anions, and up to as many empty ones that are spread over fewer than ten atoms. The optical permittivity is from r²SCAN in VASP.", "check_against_measurements": {"summary": "Barriers for holes were compared with 18 photoemission values from three groups, mostly of simple oxides on GaN. A change of insulator within one group's values was 0.63 eV off, against 1.03 eV for predicting no change, but among the metal oxides alone it was hardly better than predicting no change. Barriers for electrons failed the same check (1.6 eV off, no better than no change), and oxynitrides, the interface's own dipole and the other properties are unchecked.", "properties": {"barrier for holes": {"bar": "missed, with an error in a change of 0.63 eV, where 0.5 was allowed and predicting no change gives 1.03", "least_change_taken_as_resolved": "0.65 eV"}}, "failed": {"barrier for electrons": "an error in a change of 1.63 eV, against a bar of 0.50 and 1.60 for predicting no change"}}, "known_limit": "Against 12 measured cases on GaN and SiC, ten of this method's conduction edges were within about 0.8 eV, as often high as low. MgO's was about 3 eV too low, and that of an oxide of Al and Ti 1.5 eV too high. So a change in the barrier for electrons between insulators was no better than predicting none.", "caveats": ["By our own rule, a cell is partly crystallised if its cations' strongest Bragg peak is over half a perfect crystal's. Glassy ones have 0.15 to 0.4 of it, and some lie between.", "The hybrid's gaps of these glasses can miss those of real films by about 2 eV either way. Silica's is 9.9 eV against a measured 8.9 (Afanas'ev and Stesmans, 2000), and MgO's barriers on GaN are 2.3 eV for holes and 0.1 for electrons, against a measured 1.2 and 2.8 (Supardan and colleagues, 2019)."], "quench_ps": 13.8, "partly_crystallised": false, "density_g_cm3": 2.079, "optical_permittivity_zz": 2.08, "gap_ev": {"r2scan": 4.906, "hse06": 6.088, "dielectric_dependent_pbe0": 9.234, "dielectric_dependent_pbe0_with_vibrations": 9.185}, "cations": {"B": {"anions_around": 3.0, "median_bond_angstrom": 1.368}, "Ga": {"anions_around": 4.6, "median_bond_angstrom": 1.87}}, "largest_force_left_ev_angstrom": 0.064, "structure_from_learned_potential": {"lattice_angstrom": [[12.252, 0.0, 0.0], [0.0, 12.252, 0.0], [0.0, 0.0, 12.252]], "sites_fractional": [["O", 0.1912, 0.6278, 0.3404], ["O", 0.0871, 0.4788, 0.513], ["O", 0.2892, 0.137, 0.3599], ["O", 0.6489, 0.0289, 0.8222], ["B", 0.5675, 0.3565, 0.2973], ["O", 0.2544, 0.1185, 0.6048], ["B", 0.1888, 0.1997, 0.6476], ["O", 0.6526, 0.0351, 0.55], ["B", 0.5504, 0.5633, 0.8223], ["O", 0.4837, 0.8646, 0.2322], ["O", 0.209, 0.3053, 0.622], ["O", 0.8035, 0.0156, 0.0098], ["B", 0.6755, 0.7039, 0.9133], ["O", 0.2953, 0.8406, 0.9967], ["B", 0.8948, 0.9233, 0.4163], ["O", 0.7834, 0.6545, 0.9233], ["B", 0.4088, 0.3905, 0.421], ["B", 0.3021, 0.9312, 0.0624], ["B", 0.6422, 0.6974, 0.1086], ["B", 0.5135, 0.9596, 0.2903], ["Ga", 0.0947, 0.7809, 0.6426], ["Ga", 0.9499, 0.2199, 0.1222], ["B", 0.9868, 0.2488, 0.9362], ["B", 0.1779, 0.1584, 0.3668], ["O", 0.8918, 0.8119, 0.4526], ["B", 0.3024, 0.7319, 0.0075], ["Ga", 0.8366, 0.8517, 0.6123], ["O", 0.9041, 0.6174, 0.4561], ["B", 0.2799, 0.5682, 0.111], ["O", 0.0372, 0.2927, 0.0243], ["O", 0.5417, 0.7432, 0.4557], ["B", 0.1292, 0.7255, 0.3225], ["O", 0.1718, 0.8091, 0.2702], ["O", 0.6329, 0.2661, 0.3102], ["Ga", 0.3069, 0.5995, 0.4545], ["O", 0.0421, 0.6366, 0.6221], ["B", 0.5315, 0.6506, 0.393], ["B", 0.2736, 0.8397, 0.5323], ["O", 0.6173, 0.4417, 0.2479], ["O", 0.1842, 0.811, 0.7525], ["O", 0.6141, 0.6598, 0.817], ["O", 0.4394, 0.5892, 0.3915], ["B", 0.5986, 0.8588, 0.2226], ["B", 0.6276, 0.5519, 0.2439], ["O", 0.9282, 0.7876, 0.8863], ["O", 0.898, 0.3733, 0.4833], ["O", 0.0685, 0.477, 0.2953], ["O", 0.6188, 0.6209, 0.331], ["O", 0.1386, 0.2564, 0.3953], ["O", 0.4579, 0.3757, 0.5201], ["O", 0.4595, 0.3616, 0.3266], ["B", 0.2331, 0.9001, 0.2519], ["Ga", 0.6433, 0.7119, 0.6677], ["O", 0.9568, 0.2778, 0.6392], ["O", 0.3546, 0.7614, 0.5056], ["O", 0.3026, 0.4354, 0.4231], ["O", 0.2496, 0.6744, 0.0895], ["O", 0.1672, 0.8102, 0.5143], ["O", 0.3645, 0.5215, 0.0547], ["Ga", 0.9597, 0.4773, 0.3996], ["O", 0.1073, 0.0735, 0.3425], ["B", 0.56, 0.3318, 0.5393], ["B", 0.187, 0.9158, 0.794], ["Ga", 0.9789, 0.9136, 0.8267], ["O", 0.8072, 0.7106, 0.6598], ["B", 0.8272, 0.7538, 0.8977], ["O", 0.6534, 0.5928, 0.144], ["O", 0.4977, 0.7499, 0.6424], ["B", 0.9133, 0.3711, 0.5937], ["O", 0.5288, 0.9793, 0.6838], ["O", 0.4544, 0.0409, 0.3345], ["O", 0.5926, 0.2348, 0.496], ["O", 0.5628, 0.9562, 0.026], ["O", 0.1009, 0.1738, 0.7126], ["O", 0.46, 0.0016, 0.8644], ["O", 0.9604, 0.1153, 0.2197], ["Ga", 0.8843, 0.5942, 0.6135], ["O", 0.9725, 0.875, 0.6701], ["B", 0.0149, 0.2442, 0.7278], ["B", 0.272, 0.0153, 0.6433], ["B", 0.9392, 0.7141, 0.4134], ["B", 0.7355, 0.0506, 0.4799], ["O", 0.8384, 0.3122, 0.1643], ["O", 0.2271, 0.5956, 0.5795], ["O", 0.3077, 0.9374, 0.57], ["B", 0.6498, 0.2099, 0.4045], ["B", 0.4099, 0.5769, 0.9676], ["O", 0.6093, 0.7138, 0.0049], ["B", 0.8389, 0.3948, 0.2257], ["O", 0.848, 0.4761, 0.287], ["O", 0.9535, 0.962, 0.3363], ["B", 0.4662, 0.7559, 0.5395], ["O", 0.6884, 0.8696, 0.6425], ["O", 0.1137, 0.9491, 0.8697], ["O", 0.2894, 0.9421, 0.3372], ["B", 0.1583, 0.5319, 0.2724], ["B", 0.3419, 0.0413, 0.3428], ["O", 0.3693, 0.6763, 0.9371], ["B", 0.6231, 0.9626, 0.6282], ["O", 0.8941, 0.0344, 0.8362], ["O", 0.0185, 0.7195, 0.3381], ["Ga", 0.187, 0.3596, 0.4893], ["O", 0.7318, 0.1311, 0.4057], ["O", 0.6276, 0.9498, 0.2862], ["Ga", 0.6868, 0.9549, 0.9453], ["O", 0.7271, 0.8167, 0.8823], ["B", 0.8664, 0.0685, 0.9371], ["O", 0.6316, 0.3879, 0.6009], ["O", 0.8275, 0.979, 0.4905], ["O", 0.9901, 0.2781, 0.8314], ["B", 0.5454, 0.0053, 0.7926], ["O", 0.2349, 0.9453, 0.151], ["O", 0.2258, 0.5091, 0.1881], ["B", 0.0071, 0.058, 0.2988], ["B", 0.4697, 0.9874, 0.9752], ["O", 0.6637, 0.785, 0.1766], ["O", 0.378, 0.0072, 0.0391], ["O", 0.4939, 0.5322, 0.912], ["B", 0.6137, 0.4901, 0.644], ["O", 0.9089, 0.1695, 0.9759], ["O", 0.6591, 0.578, 0.5979], ["O", 0.8893, 0.4583, 0.6602], ["O", 0.5498, 0.4945, 0.7366], ["O", 0.255, 0.9932, 0.7498], ["B", 0.1213, 0.5677, 0.5729]]}, "structure_after_r2scan": {"lattice_angstrom": [[11.816, 0.524, 0.26], [0.524, 12.422, 0.216], [0.26, 0.216, 12.709]], "sites_fractional": [["O", 0.1957, 0.6314, 0.3387], ["O", 0.1055, 0.484, 0.5185], ["O", 0.2183, 0.1704, 0.3609], ["O", 0.628, 0.0364, 0.8232], ["B", 0.5967, 0.3472, 0.2778], ["O", 0.2987, 0.1041, 0.5977], ["B", 0.2409, 0.195, 0.6372], ["O", 0.6451, 0.047, 0.5627], ["B", 0.5642, 0.5681, 0.832], ["O", 0.406, 0.8847, 0.2211], ["O", 0.2688, 0.2922, 0.597], ["O", 0.7742, 0.0218, 0.0108], ["B", 0.6679, 0.7129, 0.9188], ["O", 0.2943, 0.836, 0.9889], ["B", 0.9066, 0.9231, 0.441], ["O", 0.7794, 0.6591, 0.9349], ["B", 0.4347, 0.4016, 0.402], ["B", 0.2706, 0.9247, 0.0504], ["B", 0.6041, 0.6968, 0.1053], ["B", 0.4426, 0.977, 0.2667], ["Ga", 0.1042, 0.7723, 0.644], ["Ga", 0.9742, 0.1794, 0.1112], ["B", 0.0038, 0.203, 0.9292], ["B", 0.1068, 0.2076, 0.3837], ["O", 0.9063, 0.8132, 0.4728], ["B", 0.3021, 0.7286, 0.0076], ["Ga", 0.8385, 0.849, 0.6262], ["O", 0.9068, 0.6199, 0.4581], ["B", 0.2912, 0.5724, 0.1197], ["O", 0.0702, 0.2287, 0.0066], ["O", 0.5656, 0.696, 0.4509], ["B", 0.1286, 0.731, 0.3208], ["O", 0.1812, 0.8136, 0.2822], ["O", 0.6642, 0.2544, 0.3004], ["Ga", 0.3179, 0.6043, 0.4371], ["O", 0.0543, 0.6417, 0.6148], ["B", 0.5479, 0.6264, 0.3728], ["B", 0.2872, 0.8314, 0.5267], ["O", 0.644, 0.4241, 0.217], ["O", 0.1981, 0.7957, 0.7454], ["O", 0.6147, 0.6673, 0.8224], ["O", 0.4443, 0.5946, 0.3524], ["B", 0.5253, 0.8614, 0.2109], ["B", 0.6372, 0.5341, 0.2221], ["O", 0.9279, 0.7836, 0.8979], ["O", 0.8926, 0.4259, 0.5394], ["O", 0.0701, 0.4936, 0.3029], ["O", 0.6405, 0.5833, 0.3165], ["O", 0.0916, 0.3087, 0.4228], ["O", 0.4949, 0.4128, 0.4912], ["O", 0.4853, 0.3596, 0.3133], ["B", 0.1923, 0.9119, 0.2341], ["Ga", 0.65, 0.7157, 0.6769], ["O", 0.0056, 0.3051, 0.6529], ["O", 0.3713, 0.7502, 0.4906], ["O", 0.3195, 0.4354, 0.4085], ["O", 0.2557, 0.6788, 0.0964], ["O", 0.1768, 0.8143, 0.5189], ["O", 0.384, 0.523, 0.0669], ["Ga", 0.9811, 0.4576, 0.4201], ["O", 0.0161, 0.1488, 0.3713], ["B", 0.5898, 0.3556, 0.5291], ["B", 0.1954, 0.8998, 0.7791], ["Ga", 0.9783, 0.9022, 0.8289], ["O", 0.8093, 0.7105, 0.6602], ["B", 0.8238, 0.7544, 0.907], ["O", 0.635, 0.5909, 0.129], ["O", 0.5103, 0.7501, 0.6234], ["B", 0.9377, 0.3989, 0.6393], ["O", 0.5108, 0.9934, 0.692], ["O", 0.3812, 0.0629, 0.3067], ["O", 0.6372, 0.2619, 0.4878], ["O", 0.5314, 0.96, 0.0206], ["O", 0.1566, 0.1865, 0.7146], ["O", 0.4304, 0.0206, 0.8656], ["O", 0.9782, 0.0723, 0.2072], ["Ga", 0.8559, 0.5754, 0.6044], ["O", 0.9739, 0.8683, 0.682], ["B", 0.0557, 0.2447, 0.733], ["B", 0.2971, 0.9984, 0.6315], ["B", 0.9438, 0.714, 0.4225], ["B", 0.7371, 0.0498, 0.4975], ["O", 0.8936, 0.2992, 0.1674], ["O", 0.2487, 0.5917, 0.5655], ["O", 0.3287, 0.9231, 0.5558], ["B", 0.6767, 0.2119, 0.3994], ["B", 0.4236, 0.5729, 0.9763], ["O", 0.5897, 0.7281, 0.0038], ["B", 0.8808, 0.3546, 0.2488], ["O", 0.8687, 0.4095, 0.3298], ["O", 0.9619, 0.9669, 0.3613], ["B", 0.4849, 0.7348, 0.5246], ["O", 0.6826, 0.8794, 0.6567], ["O", 0.1178, 0.9375, 0.8543], ["O", 0.197, 0.9969, 0.3], ["B", 0.1627, 0.5402, 0.277], ["B", 0.2649, 0.0751, 0.3212], ["O", 0.3681, 0.6662, 0.9376], ["B", 0.6134, 0.9734, 0.6399], ["O", 0.8797, 0.0206, 0.8453], ["O", 0.0147, 0.7291, 0.3371], ["Ga", 0.21, 0.367, 0.4897], ["O", 0.7422, 0.115, 0.4108], ["O", 0.5597, 0.952, 0.2604], ["Ga", 0.6654, 0.9615, 0.9437], ["O", 0.7178, 0.8216, 0.8869], ["B", 0.8524, 0.0583, 0.9418], ["O", 0.6375, 0.3909, 0.6143], ["O", 0.8331, 0.977, 0.5161], ["O", 0.9988, 0.2341, 0.8279], ["B", 0.5223, 0.0191, 0.7961], ["O", 0.187, 0.9262, 0.1288], ["O", 0.2338, 0.5146, 0.1935], ["B", 0.9877, 0.0657, 0.3118], ["B", 0.4352, 0.9964, 0.9716], ["O", 0.5847, 0.7701, 0.1839], ["O", 0.3337, 0.0091, 0.0318], ["O", 0.5186, 0.5311, 0.9244], ["B", 0.6295, 0.4888, 0.6596], ["O", 0.9129, 0.1439, 0.9783], ["O", 0.688, 0.5711, 0.6187], ["O", 0.911, 0.4778, 0.7084], ["O", 0.5624, 0.5028, 0.7492], ["O", 0.2626, 0.9733, 0.7306], ["B", 0.1368, 0.5733, 0.5688]]}, "run_times": ["r²SCAN and HSE06 on the channel's crystal in our DFT code (4 atoms): 11 s on 16 vCPUs (Intel Xeon).", "melt, quench and vibrations of the glass with PET-MAD, 6 runs (125 atoms): 2,981 to 3,086 s each on 4 vCPUs (AMD EPYC).", "r²SCAN relaxation of the glass in our DFT code, 6 runs (125 atoms): 548 to 1,232 s each on 16 vCPUs (AMD EPYC, Intel Xeon).", "levels of the glass in our DFT code, once with HSE06 and twice with dielectric-dependent PBE0, 6 runs (125 atoms): 271 to 444 s each on 16 vCPUs (AMD EPYC).", "melt and quench of the insulator on the channel with PET-MAD, 10 runs (312 atoms): 789 to 1,747 s each on 16 vCPUs (AMD EPYC, Intel Xeon).", "r²SCAN relaxation of the stack in our DFT code, 10 runs (402 atoms): 391 to 982 s each on 16 vCPUs (AMD EPYC, Intel Xeon)."]}